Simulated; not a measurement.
{"formula": "EuIr2Ge2", "space_group": "I4/mmm", "property": "plasma frequency and Fermi velocity", "method": {"name": "r²SCAN", "program": "The DFT code and BoltzTraP2 26.3.1", "known_error": "In our tests on 28 metals, its plasma frequencies missed the measured ones by 13% in the median and were mostly too high, most of all in the magnets Fe and FeSn, at 1.7 and 2.6 times the measured."}, "notes": ["BoltzTraP2 interpolated the bands from 210 irreducible k-points. The sums over the Fermi surface are at 300 K, without spin–orbit coupling. The plasma frequency is Drude's, unscreened. All electrons are taken to have one mean free path λ, which isn't calculated. Correlations that make electrons heavier are left out.", "These are the figures of the magnetic order that is given, and can change much with that order.", "The remaining notes are on the crystal's structure and ground state.", "r²SCAN puts Eu's filled 4f levels too high, which narrows the gap of a compound of divalent Eu or closes it, and its volume can be 5% too small.", "r²SCAN can choose the wrong magnetic order in a metal."], "caution": "The crystal's structure or ground state is in some doubt; see the notes after the results.", "values": {"plasma_frequency_eV": 3.8, "rms_fermi_velocity_1e5_m_per_s": 4.75, "resistivity_times_mean_free_path_1e-16_ohm_m2": 17.4, "lowest_plasma_frequency_eV": 3.2, "highest_plasma_frequency_eV": 4.79, "resistivity_times_mean_free_path_along_best_axis_1e-16_ohm_m2": 11.4, "resistivity_times_mean_free_path_along_worst_axis_1e-16_ohm_m2": 23.6, "spin_polarisation_of_current_percent": -13}, "structure": {"cell": {"a": 4.175, "c": 10.524}, "sites": [["Eu", "2a", 0, 0, 0], ["Ir", "4d", 0, 0.5, 0.25], ["Ge", "4e", 0, 0, 0.3735]], "relaxed_in": "r²SCAN", "starting_structure": "a calculated one from the Materials Project"}, "ground_state": {"method": "r²SCAN", "program": "dft", "energy_above_hull_meV_per_atom": 0, "magnetic_order": "ferromagnetic", "kind_of_order_is_decided_in_this_method": false}, "notes_on_the_results": {"notes": ["The plasma frequency is 3.20 eV in the ab plane and 4.79 along c, with a root mean square of 3.80.", "The resistivity times λ is 23.6 × 10⁻¹⁶ Ω m² in the ab plane and 11.4 along c, with a harmonic mean of 17.4.", "The mean plasma frequency is 2.50 eV for the majority spin and 2.86 eV for the minority spin, which add in squares. In these sums the two spins have 0.32 and 0.13 states per eV and atom, with root-mean-square velocities of 3.69 and 6.72 × 10⁵ m/s. With one relaxation time, the current's spin polarisation is 13%, in favour of the minority spin.", "The remaining notes are on the crystal's structure and ground state.", "Learned potentials relaxed some other structures of this formula and put them higher, and DFT didn't calculate them, so one may still be lower.", "The magnetic order is undecided, since the lowest states are too close to rank with confidence.", "Spin–orbit coupling takes the ground state's density of states at the Fermi level from 0.47 to 0.59 per eV per atom."]}, "run_times": {"this_property": ["r²SCAN single point with band energies (5 atoms, 972 k-points, bands at 89 k-points, spin-polarised): 39 s on 4 vCPUs (Intel Xeon).", "r²SCAN single point with band energies, 2 runs (5 atoms, 972 k-points, spin-polarised): 11 s (bands at 210 k-points) and 14 s (bands at 320 k-points) on 16 vCPUs (AMD EPYC).", "BoltzTraP2, band interpolation and Boltzmann transport, 2 runs (5 atoms, 12 bands): 17 s (89 irreducible k-points) and 19 s (210 irreducible k-points) on 4 vCPUs (Intel Xeon).", "Together these used 12 vCPU-minutes."]}}